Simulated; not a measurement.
{"formula": "CsNaSeO4", "space_group": "P6_3", "property": "electric field gradients and quadrupole couplings", "method": {"name": "r²SCAN", "program": "dft", "known_error": "In our tests on 74 crystals, 83 quadrupole couplings of various elements lay typically 10% from the measured ones, and within 25% four times in five, though small ones can be far off."}, "notes": ["The gradients are for atoms at rest. Vzz is the tensor's principal value of largest size. A coupling is the size of eQVzz/h, for the isotope's tabulated quadrupole moment Q (Stone, IAEA, INDC(NDS)-0833, 2021). A site's number counts its element's sites in the structure's order.", "The remaining notes are on the crystal's structure and ground state.", "The gap in r²SCAN is typically 20 to 30% too narrow, by our tests."], "values": {"sites": {"Cs": {"Vzz_1e21_V_per_m2": -6.53, "asymmetry": 0.0, "isotope": "133Cs", "quadrupole_coupling_size_MHz": 0.542, "highest_NQR_line_MHz": 0.116}, "Na": {"Vzz_1e21_V_per_m2": 0.51, "asymmetry": 0.0, "Vzz_axis": "along c (towards a neighbouring O)", "isotope": "23Na", "quadrupole_coupling_size_MHz": 1.27, "highest_NQR_line_MHz": 0.635}, "Se": {"Vzz_1e21_V_per_m2": 0.47, "asymmetry": 0.0}, "O1": {"Vzz_1e21_V_per_m2": 16.6, "asymmetry": 0.0, "isotope": "17O", "quadrupole_coupling_size_MHz": 10.3, "highest_NQR_line_MHz": 3.09}, "O2": {"Vzz_1e21_V_per_m2": 17.0, "asymmetry": 0.03, "isotope": "17O", "quadrupole_coupling_size_MHz": 10.5, "highest_NQR_line_MHz": 3.15}}}, "structure": {"cell": {"a": 5.803, "c": 9.806}, "sites": [["Cs", "2a", 0, 0, 0], ["Na", "2b", "1/3", "2/3", 0.1939], ["Se", "2b", "1/3", "2/3", 0.799], ["O", "2b", "1/3", "2/3", 0.9669], ["O", "6c", 0.0734, 0.3902, 0.7447]], "relaxed_in": "r²SCAN", "starting_structure": "a calculated one from the Open Quantum Materials Database"}, "ground_state": {"method": "r²SCAN", "program": "dft", "energy_above_hull_meV_per_atom": 20, "magnetic_order": "none"}, "run_times": {"this_property": ["r²SCAN single point with electric field gradients (14 atoms, 196 k-points): 17 s on 4 vCPUs (AMD EPYC)."]}}